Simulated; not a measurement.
{"formula": "CdTiO3", "space_group": "Pmc2_1", "property": "elastic stiffness", "method": {"name": "r²SCAN, from the stresses under small strains with the atoms relaxed, at 0 K", "program": "dft", "known_error": "In our tests of r²SCAN on semiconductors and insulators without moments, the bulk modulus was typically 6% from the measured one (167 crystals), and the shear modulus 4%, mostly too high (57)."}, "notes": ["The remaining notes are on the crystal's structure and ground state.", "A real form can lie above another if it is made at high pressure or temperature. DFT can also misrank two forms, as r²SCAN puts rutile above anatase, and hcp Co above bcc.", "The gap in r²SCAN is typically 20 to 30% too narrow, by our tests."], "caution": "Some of these results are doubtful; see the notes after them.", "values": {"bulk_modulus_GPa": null, "shear_modulus_GPa": null, "young_modulus_GPa": null, "poisson_ratio": null, "elastically_stable": null, "elastic_constants_GPa": null, "density_g_per_cm3": 6.28}, "measured": ["Measured on CdTiO3 (orthorhombic, Pnma): density 6.5 g/cm³ (298 K)."], "structure": {"cell": {"a": 7.612, "b": 5.32, "c": 5.442}, "sites": [["Cd", "2a", 0, 0.2372, 0], ["Cd", "2b", 0.5, 0.2537, 0.0816], ["Ti", "4c", 0.2493, 0.2549, 0.5315], ["O", "2a", 0, 0.3424, 0.5796], ["O", "2b", 0.5, 0.1605, 0.5208], ["O", "4c", 0.2014, 0.0516, 0.2541], ["O", "4c", 0.2971, 0.4505, 0.8487]], "relaxed_in": "r²SCAN", "starting_structure": "a calculated one from the Materials Project"}, "ground_state": {"method": "r²SCAN", "program": "dft", "energy_above_hull_meV_per_atom": 26, "magnetic_order": "none"}, "notes_on_the_results": {"notes": ["Two cells with opposite strains lie on average 0.06 meV per atom lower than they would if their stress were linear in the strain, so the stresses give no reliable elastic constants. That happens where the structure is a shallow saddle at 0 K, so that a small strain of either sign tips its atoms off their places.", "A linear fit to the stresses all the same gives, in GPa, C₁₁ = 343, C₁₂ = 141, C₁₃ = 130, C₂₂ = 274, C₂₃ = 101, C₃₃ = 267, C₄₄ = 56.1, C₅₅ = 88.6, C₆₆ = 90.5 (atoms relaxed under strains of about 1%, x along a and y in the plane of a and b). Hill's mean of those gives a bulk modulus of 178 GPa and a shear modulus of 79.8 GPa. These numbers may be far off, and don't count as results.", "The remaining notes are on the crystal's structure and ground state.", "The crystal lies 26 meV per atom above another structure of this formula, one from the Materials Project in space group R-3."]}, "run_times": {"this_property": ["r²SCAN relaxation in a fixed cell for the elastic constants, 7 runs (20 atoms, 90 k-points): from 12 s (1 step) to 1.9 min (19 steps) on 16 vCPUs, summing to 4.8 min."]}}